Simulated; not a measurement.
{"formula": "LaUBe26", "space_group": "F432", "property": "optical response and colour of a metal", "method": {"name": "r²SCAN", "program": "dft", "known_error": "In our tests on 21 metals, its reflectance near 633 nm missed the measured one by 4 percentage points in the median, but by 19 to 28 in copper, TiN and AuAl₂, and in an earlier test by 38 in VN."}, "notes": ["The spectrum is that of independent particles, without local fields or spin–orbit coupling. The free electrons' damping isn't calculated, but taken as 0.1 eV. The transitions between bands are smeared by 0.1 eV, and their lifetimes, which would smooth peaks and dips, are left out.", "A reflectance is a flat surface's at normal incidence, and the colour is that of its mirror reflection in daylight. They and ε are means over polarisations. The film is free-standing and has that mean ε, and the sunlight is AM1.5G. The sphere is far smaller than the wavelength, and a value for a range is a mean over photon energy. The dip is the lowest clear local minimum from 390 to 750 nm, and its place is only rough.", "The lowest plasmon is taken as the first energy at which ε₁ rises through zero with an ε₂ under 2, or under 5 if that zero is sharp. The strongest peak of energy loss can lie far higher. Over 8 eV ε₁ often grazes zero, so the plasmon can be many eV wide, and another zero could have counted. Its energy hasn't been tested against measurement.", "The remaining notes are on the crystal's structure and ground state.", "A partly filled 5f shell has several states in r²SCAN, and a calculation can end in one that is up to 0.1 eV per atom above the lowest, with another gap and another ranking of the magnetic orders. In our tests, r²SCAN's volumes for metals with moments on uranium ran from 4% too small to 7% too large.", "DFT can miss strong correlation in the 5f bands of uranium, so the real states at the Fermi level may be quite different.", "r²SCAN can give a metal moments that are too large, or that the real one lacks, and can choose the wrong order."], "caution": "The crystal's structure or ground state is in some doubt; see the notes after the results.", "values": {"unscreened_plasma_energy_of_free_electrons_eV": 3.18, "lowest_plasmon_eV": 16.21, "interband_onset_eV": null, "reflectance_percent": {"450 nm": 47, "550 nm": 45, "633 nm": 48, "650 nm": 48}, "permittivity_at_633_nm": {"ε1": 2.6, "ε2": 16}, "dip_in_reflectance": {"wavelength_nm": 520, "reflectance_percent": 45}, "interband_ε2": {"0.5 eV": 85, "0.75 eV": 39, "1 eV": 20, "1.25 eV": 18, "1.5 eV": 17, "2 eV": 16, "3 eV": 17, "5 eV": 9.8}, "colour_CIELAB": {"L*": 73, "a*": 2, "b*": -1, "C*": 2}, "sunlight_absorbed_by_an_opaque_piece_percent": 45, "daylight_through_a_10_nm_film_percent": 29, "absorption_of_a_small_sphere_in_water_um2_per_um3": {"400 to 700 nm": 14, "700 to 1350 nm": 7.4}, "mean_interband_ε2_from_800_to_2500_nm": 30}, "structure": {"cell": {"a": 10.315}, "sites": [["La", "4a", 0, 0, 0], ["U", "4b", 0.5, 0.5, 0.5], ["Be", "8c", 0.25, 0.25, 0.25], ["Be", "96j", 0.0742, 0.1367, 0.7476]], "relaxed_in": "r²SCAN", "starting_structure": "a guess, made by putting other elements into another crystal's structure, and relaxing or resizing it with learned potentials"}, "ground_state": {"method": "r²SCAN", "program": "dft", "energy_above_hull_meV_per_atom": 0, "magnetic_order": "ferromagnetic"}, "notes_on_the_results": {"notes": ["The mean ε₁ first rises through zero at 1.49 eV, but with an ε₂ of 17 that is too damped to count as a plasmon. The lowest zero that is sharp, or has little loss, is the plasmon at 16.21 eV.", "The mean ε₂ of the transitions between bands is already over 1 at 0.3 eV, the lowest energy that is looked at, so no onset is given. A clear window, in which it stays under 1 just above the plasmon, is looked for only where the plasmon lies under 5 eV.", "The absorption of a small sphere of it in water has no strong, clear peak between 0.5 and 5 eV, but rises to 54 μm² per μm³ by 5 eV. The sphere's plasmon needs ε₁ near −3.5 and a small ε₂.", "These are the figures of the magnetic order that is given, and can change much with that order. The plasma energy and colour can be far off if the moments are false. Correlation, which makes the electrons of a narrow f band heavier, is left out, so the real plasma energies are probably lower. r²SCAN misplaces the f levels of La and uranium, so the transitions from or to them are unreliable.", "The remaining notes are on the crystal's structure and ground state.", "The ground state's moments on uranium are the spins alone, without the orbital moments that spin–orbit coupling brings. The real moments on uranium, and their order, may be quite different, and in many such metals they vanish."]}, "run_times": {"this_property": ["r²SCAN single point with independent-particle optics (28 atoms, 8×8×8 k-mesh, 117 empty bands, k·p interpolation between the k-points, spin-polarised): 5.0 min on 16 vCPUs (AMD EPYC)."]}}